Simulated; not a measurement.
{"formula": "BeCdSn2P4", "space_group": "I-4", "property": "surface energy and band edges", "of": {"face": "(1 0 1)", "terminations": ["P, with Sn at 0.80 Å, P at 1.62 Å and Sn at 2.06 Å beneath it as cut", "Cd, with P at 0.71 Å beneath it as cut"]}, "method": {"name": "r²SCAN on a slab", "program": "dft"}, "notes": ["The cut breaks 5.6 Cd–P (2.54 Å), 2.8 Be–P (2.22 Å) and 2.8 Sn–P (2.54 Å) bonds per nm², for the two new faces together.", "The slab's two sides differ, so its energy and stress are their means, and any pair of numbers is in the order of the terminations.", "The slab is bare and stoichiometric. A learned potential (PET-OMat) chose its cut.", "The values leave out spin–orbit coupling.", "The remaining notes are on the crystal's structure and ground state.", "The gap in r²SCAN is typically 20 to 30% too narrow, by our tests."], "caution": "Some of these results are doubtful; see the notes after them.", "structure": {"cell": {"a": 5.638, "c": 11.347}, "sites": [["Be", "2a", 0, 0, 0], ["Cd", "2c", 0, 0.5, 0.25], ["Sn", "2b", 0, 0, 0.5], ["Sn", "2d", 0, 0.5, 0.75], ["P", "8g", 0.2232, 0.2279, 0.8858]], "relaxed_in": "r²SCAN", "starting_structure": "a calculated one from the Open Quantum Materials Database", "slab": {"atoms": 32, "thickness_A": 20.2, "surface_cell": {"a": 5.64, "b": 6.93, "gamma": 114.0}}}, "values": {"mean_surface_energy_J_per_m2": null, "ionisation_energy_eV": null, "electron_affinity_eV": null}, "ground_state": {"method": "r²SCAN", "program": "dft", "energy_above_hull_meV_per_atom": 28, "magnetic_order": "none"}, "notes_on_the_results": {"notes": ["As cut, the slab has an electric field inside, from a polar cut or from charge that passes between its sides, and it wasn't relaxed. Another termination of this face needn't have one. Such a field tilts a slab's levels, and makes its energy depend on its thickness. So its figures are unreliable, and none is given as a value."], "on_the_method": {"known_error": "None applies, since it gives no value."}}, "run_times": {"this_property": ["The learned potential PET-OMat, first guess at the structure, which DFT may not use (8 atoms): 6 s on 4 vCPUs (AMD EPYC).", "The learned potential PET-OMat, screening and relaxations of candidate slabs, 3 runs (at most 128 atoms): from 72 s (1 face) to 3.9 min (14 faces) on 16 vCPUs, summing to 6.7 min.", "r²SCAN single point, 26 runs: from 9 s (40 atoms, 6 k-points, cell with vacuum) to 12 min (128 atoms, 24 k-points, cell with vacuum) on 16 vCPUs, summing to 61 min.", "r²SCAN single point, 6 runs: from 13 s (8 atoms, 60 k-points) to 39 s (16 atoms, 40 k-points) on 4 vCPUs (Intel Xeon), summing to 2.3 min.", "r²SCAN relaxation in a fixed cell (40 atoms, 6 k-points, cell with vacuum, 6 steps): 91 s on 4 vCPUs (Intel Xeon 6975P-C).", "r²SCAN relaxation in a fixed cell (80 atoms, 4 k-points, cell with vacuum, 12 steps): 9 s on one H100 GPU.", "r²SCAN single point, 4 runs: from 29 s (8 atoms, 210 k-points) to 1.7 min (40 atoms, 15 k-points, cell with vacuum) on 4 vCPUs, summing to 3.8 min.", "r²SCAN single point (80 atoms, 9 k-points, cell with vacuum): 6 s on one H100 GPU.", "r²SCAN relaxation in a fixed cell, 7 runs (cell with vacuum): from 36 s (64 atoms, 8 k-points, 7 steps) to 2.9 min (64 atoms, 12 k-points, 7 steps) on 16 vCPUs, summing to 12 min.", "r²SCAN single point with band energies, 3 runs (cell with vacuum): from 67 s (64 atoms, 15 k-points, bands at 17 k-points) to 10 min (128 atoms, 9 k-points, bands at 14 k-points) on 16 vCPUs, summing to 16 min.", "r²SCAN single point with band energies, 2 runs (8 atoms, bands at 1 k-point): 9 s (75 k-points) and 14 s (4×4×4 k-mesh) on 4 vCPUs (Intel Xeon).", "HSE06 single point with band energies (8 atoms, 75 k-points, bands at 3 k-points): 23 s on 16 vCPUs (AMD EPYC).", "HSE06 single point, 4 runs (cell with vacuum): from 2.3 min (48 atoms, 8 k-points) to 9.0 min (80 atoms, 4 k-points) on 16 vCPUs, summing to 18 min.", "Together these used 31 vCPU-hours and 14 s of an H100.", "These runs were for 6 cuts of its faces together."]}}